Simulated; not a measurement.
{"formula": "AgZnPS4", "space_group": "Pna2_1", "property": "point defect", "of": {"defect": "interstitial Ag"}, "method": {"name": "HSE06 supercell at one k-point, with the atoms held where r²SCAN left them after a search in PBEsol, and corrected for its size", "program": "VASP 6.6.1, with our DFT code for the band gap and the permittivities, and pydefect 0.10.1 for the correction"}, "notes": ["Charges from +3 to −3 were calculated, in a supercell of 56 atoms whose images lie 9.8 Å apart. There, at one mean-value k-point, away from Γ, VASP relaxed 14 defect structures with PBEsol, and then, with r²SCAN, the best at each charge that the defect held. A relaxation stops, often at its first step in the second functional, once it is predicted to gain under 4 meV more in the first or 8 meV in the second, and that gain is counted. One that runs out of steps may have up to 50 meV left. The size correction (after Kumagai and Oba) uses a static permittivity of 8.4 to 8.7 by axis.", "Only its likeliest places were calculated, so a lower one may have been missed. Only the nearest neighbours are listed, so longer bonds may be left out.", "The remaining notes are on the crystal's structure and ground state.", "r²SCAN puts Cu's and Ag's filled d levels too high, so such a compound's gap is typically 0.6 to 1.1 eV too narrow, and can close."], "caution": "Some of these results are doubtful; see the notes after them.", "values": {"host_band_gap_eV": 3.4, "stable_charges": null, "transition_levels": [{"charges": "+1/-1", "above_valence_band_eV": null, "below_conduction_band_eV": null}, {"charges": "-1/-3", "above_valence_band_eV": null, "below_conduction_band_eV": null}]}, "structure": {"cell": {"a": 12.589, "b": 7.609, "c": 6.117}, "sites": [["Ag", "4a", 0.0731, 0.2195, 0], ["Zn", "4a", 0.1589, 0.4846, 0.4966], ["P", "4a", 0.0952, 0.7314, 0.9945], ["S", "4a", 0.0624, 0.2326, 0.4133], ["S", "4a", 0.113, 0.7482, 0.3295], ["S", "4a", 0.168, 0.9465, 0.8549], ["S", "4a", 0.1696, 0.5099, 0.881]], "relaxed_in": "r²SCAN", "starting_structure": "a measured one from the Crystallography Open Database"}, "ground_state": {"method": "r²SCAN", "program": "our DFT code", "energy_above_hull_meV_per_atom": 0, "magnetic_order": "none"}, "notes_on_the_results": {"notes": ["VASP then ran HSE06 on six of the defect's structures and on the perfect cell, with the atoms held. Those are the states that were stable in r²SCAN or might become so, with any other spin that lay lowest in PBEsol but that neither of the two could hold, and the hybrid hasn't tested any other charge. The valence-band top is the perfect cell's highest level, moved by r²SCAN's step from its k-point to the true top, and the gap of 3.4 eV is HSE06's by our DFT code.", "As the Fermi level rises through the gap, the defect's charge seems to go from +1 to −1, then −3. (+1/−1) isn't settled: at a charge of 0, the study in r²SCAN, with self-interaction taken out, traps its electron, and the hybrid binds it less than that study does, and by under 0.6 eV if at all, on a structure from that study. Whatever that state's energy, the charges +1 and −1 cross 2.90 eV above the valence-band top and 0.49 eV below the conduction-band bottom, so the donor level is at least that deep. The charge of −1 may not be stable at all, since the state at a charge of 0 may lie lower. (−1/−3) isn't settled, and came out 3.38 eV above the valence-band top and 0.01 eV below the conduction-band bottom. It takes more than one electron at once (negative U), and there the charge −2 lies 0.13 eV higher.", "Counting from the valence-band top, the study from r²SCAN's energies, in the same gap, has (+1/0) at 2.57 eV; (0/−1) unsettled at 2.95 eV; (−1/−3) at 3.31 eV. That study's energy at a charge of 0 isn't plain r²SCAN's, whose self-interaction tends to spread a carrier. The trapped electron's energy is taken from its orbital, as calculated in the same structure without that carrier. Not all of that study's levels are settled.", "At a charge of +1, it has 4 S at 2.48 to 2.53 Å. At a charge of −1, it has 4 S at 2.48 to 2.59 Å. At a charge of −3, it has 5 S at 2.47 to 3.00 Å, and 2 S atoms have moved 1.4 Å off their sites.", "With self-interaction taken out, the study in r²SCAN traps an electron 0.83 eV from the conduction-band bottom, at a charge of 0. Methods can differ by half an eV or more on such a carrier, even on one structure.", "Where Ag has a partly filled d or f shell, its levels are less sure, since its structures and spins come from semilocal functionals, and a hybrid too can misplace such a shell. That near the conduction-band bottom, and at so high a charge, (−1/−3) may not lie in the gap at all, given the error of the correction for the cell's size.", "These further numbers aren't settled. A state at a charge of 0 isn't counted, since a carrier is bound less than in r²SCAN with its self-interaction taken out. If it is counted, then by HSE06's own states, at +1, 0, −1, −2 and −3, the metastable (+1/0) lies 0.46 eV below the conduction-band bottom.", "HSE06 often makes so wide a gap too narrow, by a few tenths of an eV or, in the widest, by over 2 eV, so levels may lie further from one edge or both than is given, and one just inside the true gap may be missed."], "on_the_method": {"known_error": "This sort of defect wasn't checked systematically, but donors' levels deeper than 0.1 eV were 0.3 eV from measured ones on average, and anion vacancies' 0.5 eV."}}, "run_times": {"this_property": ["Our DFT code, r²SCAN single point (28 atoms, 18 k-points): 26 s on 4 vCPUs (AMD EPYC).", "Our DFT code, HSE06 single point with band energies (28 atoms, 18 k-points, bands at 5 k-points): 3.5 min on 32 vCPUs (AMD EPYC).", "Our DFT code, r²SCAN single point with band energies (28 atoms, 32 k-points, bands at 4 k-points): 37 s on 4 vCPUs (AMD EPYC).", "Our DFT code, r²SCAN DFPT Γ-point phonons, permittivity and Born charges with their ground state (28 atoms, 36 k-points, further k-points of its own for the field's response): 5.1 min on 16 vCPUs (AMD EPYC).", "pydefect, finite-size charge corrections, 26 runs: 2 to 4 s each on 4 vCPUs, summing to 61 s.", "Its runs, timed or not, include those on the perfect crystal, and the semilocal search for the defect's structures."]}}